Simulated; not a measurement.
{"formula": "HfAu4In", "space_group": "C2/m", "property": "optical response and colour of a metal", "method": {"name": "r²SCAN", "program": "dft", "known_error": "In our tests on 21 metals, its reflectance near 633 nm missed the measured one by 4 percentage points in the median, but by 19 to 28 in copper, TiN and AuAl₂, and in an earlier test by 38 in VN."}, "notes": ["The spectrum is that of independent particles, without local fields or spin–orbit coupling. The free electrons' damping isn't calculated, but taken as 0.1 eV. The transitions between bands are smeared by 0.1 eV, and their lifetimes, which would smooth peaks and dips, are left out.", "A reflectance is a flat surface's at normal incidence, and the colour is that of its mirror reflection in daylight. They and ε are means over polarisations. The film is free-standing and has that mean ε, and the sunlight is AM1.5G. The sphere is far smaller than the wavelength, and a value for a range is a mean over photon energy.", "r²SCAN puts the filled d bands of Au too high, so any transitions from them begin too low, in a true metal by some tenths of an eV.", "The lowest plasmon is taken as the first energy at which ε₁ rises through zero with an ε₂ under 2, or under 5 if that zero is sharp. The strongest peak of energy loss can lie far higher. Over 8 eV ε₁ often grazes zero, so the plasmon can be many eV wide, and another zero could have counted. Its energy hasn't been tested against measurement."], "structure": {"cell": {"a": 9.301, "b": 3.668, "c": 7.086, "beta": 111.56}, "sites": [["Hf", "2a", 0, 0, 0], ["Au", "4i", 0.3356, 0, 0.1577], ["Au", "4i", 0.3339, 0, 0.677], ["In", "2c", 0, 0, 0.5]], "relaxed_in": "r²SCAN", "starting_structure": "a calculated one from the Alexandria database"}, "values": {"unscreened_plasma_energy_of_free_electrons_eV": 3.71, "least_unscreened_plasma_energy_over_polarisations_eV": 2.84, "polarisation_of_plasmon_and_onset": "in the direction in which the crystal conducts best", "lowest_plasmon_eV": 11.72, "interband_onset_eV": null, "reflectance_percent": {"450 nm": 57, "550 nm": 59, "633 nm": 61, "650 nm": 61}, "permittivity_at_633_nm": {"ε1": -0.68, "ε2": 31}, "interband_ε2": {"0.5 eV": 28, "0.75 eV": 42, "1 eV": 37, "1.25 eV": 34, "1.5 eV": 34, "2 eV": 29, "3 eV": 15, "5 eV": 7.6}, "plasmonic_quality_−ε1/ε2_at_633_nm": 0.02, "colour_CIELAB": {"L*": 82, "a*": 0, "b*": 3, "C*": 3}, "sunlight_absorbed_by_an_opaque_piece_percent": 41, "daylight_through_a_10_nm_film_percent": 17, "width_of_hyperbolic_range_eV": 0.0, "absorption_of_a_small_sphere_in_water_um2_per_um3": {"400 to 700 nm": 13, "700 to 1350 nm": 3.7}, "mean_interband_ε2_from_800_to_2500_nm": 37}, "ground_state": {"method": "r²SCAN", "program": "dft", "energy_above_hull_meV_per_atom": 9, "magnetic_order": "none"}, "notes_on_the_results": {"notes": ["The free electrons' plasma energy is 3.71 eV (4.6 along b, 3.5 at 20° from c and 2.8 at 42° from a). The plasmon is given for light polarised in the direction in which the crystal conducts best. That polarisation's ε₁ first rises through zero at 0.69 eV, but with an ε₂ of 37 that is too damped to count as a plasmon. The lowest zero that is sharp, or has little loss, is the plasmon at 11.72 eV.", "Up to 8 eV, the mean ε₂ of the transitions between bands has a local peak of 42 at 0.8 eV. For light polarised in the direction in which the crystal conducts best, the ε₂ of the transitions between bands is already over 1 at 0.3 eV, the lowest energy that is looked at, so no onset is given. A clear window, in which it stays under 1 just above the plasmon, is looked for only where the plasmon lies under 5 eV.", "At 633 nm, by axis, ε is −6.5 + 33i along b, 0.99 + 25i at 17° from a and 3.5 + 34i at 39° from c. Depending on the polarisation, the reflectance runs from 57 to 65%, a contrast of 8 points.", "The absorption of a small sphere of it in water has no strong, clear peak between 0.5 and 5 eV, but rises to 66 μm² per μm³ by 5 eV. The sphere's plasmon needs ε₁ near −3.5 and a small ε₂.", "From 1.78 eV to 2.59 eV, ε₁ is negative for one polarisation and positive for another, and that is the widest of several such stretches. But to count as hyperbolic it has to be larger in size than ε₂ in both, and no such range is 0.05 eV wide. Within that stretch it comes nearest at 1.92 eV, where ε is −5.7 + 35i along b and 5.3 + 34i at 43° from c."]}, "run_times": {"this_property": ["r²SCAN single point with independent-particle optics (6 atoms, 576 k-points, 288-point k-mesh for the optics, 97 bands, k·p interpolation between the k-points): 1.7 min on 4 vCPUs (AMD EPYC)."]}}